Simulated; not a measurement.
{"film": "amorphous Ga₂O₃", "defect": "one H in an oxygen vacancy", "method": "Plane-wave PAW DFT in VASP 6.6.1, with the potentials In_d, Ga_d_GW, Zn, O and H, at 450 eV, in a periodic amorphous cell of about 72 metal atoms, made self-consistent at the one k-point (¼, ¼, ¼). Each run begins with a rough one in PBEsol, which in a charged cell gives a BRMIX warning, as it starts from neutral atoms. Every run is a single point at a structure that r²SCAN relaxed in our DFT code, in a cell that a learned potential had quenched. A defect's structure is a minimum from a search about one site. It needn't be the lowest there, nor its charge the stable one. The cell has one defect for about 100 O, and a uniform background cancels any charge. Its O are matched to the perfect film's by the least movement, which also names any vacant site, and a distance from the defect is from the nearest of that site and its H. r²SCAN and LAK are meta-GGAs, and HSE06 is a screened hybrid. A quadrupole coupling, as NMR sees it, is C_Q = eQV_zz/h, where V_zz is the largest principal value in size of the electric field gradient at the nucleus, with the atoms at rest and no spin. η is that tensor's asymmetry, from 0 to 1, and near 1 the sign of C_Q means little. Q is 2.85783 for ²H, −25.58 for ¹⁷O, 772 for ¹¹⁵In, 107 for ⁷¹Ga and 122 for ⁶⁷Zn, in mb (Pyykkö, Mol. Phys. 116, 1328, 2018), the last good to 8%. The cores are frozen, so their polarisation is left out. The atoms described are any H, any hydroxyl's O, the nearest metal to any H on metal and, where electrons are trapped, the nearby metal or pair of metals whose spheres gain most s electrons in r²SCAN. Beside an H, those must also match the metals that hold the electrons in our DFT code. If that leaves no O or no metal, the most changed one is added, which is that within 4 Å whose 1s level the defect moves most, up or down. In, Ga and Zn count as bonded to O within 2.65, 2.35 and 2.5 Å, and to H within 2.45, 2.2 and 2.25, and H to O within 1.3.", "film's_making": "The film is modelled by 8 cubic, periodic and stoichiometric cells of 180 atoms, with no surface and no hydrogen of their own. A learned potential cooled each from a melt, at 10 K/ps from 1,900 to 700 K, at no pressure. r²SCAN relaxed the cells to zero pressure, though a cube keeps a shear stress of about 1 GPa, and aged them: it put a vacancy (neutral, and +2) or a proton at each O, or a hydride beside each metal atom, relaxed, undid that and relaxed again, and kept any form that was over 0.04 eV lower with no O–O or metal–metal bond. A wider search can still find lower ones. A sputtered or ALD film isn't made so, and its structure may differ.", "known_errors": "Against PySCF's r²SCAN with all electrons in 11 small molecules, the gradients at In, Ga and Zn were on average 10 to 12% too small with the usual potentials, and 2 to 4% with semicore ones, which free the next s and p shells. With either they were about 4% too small at O, and 3% too large at H. In four cells of amorphous InGaZnO₄, semicore potentials raised In's by 10%, Ga's by 9% and Zn's by 4%. No value here is corrected for that. In five defects' cells with the usual potentials, a cutoff of 600 eV or four k-points moved an element's in r²SCAN by under 1% on average. No larger cell was tried, and no second code has repeated a film.", "lab_check": "Against seven measured couplings of Zn, Ga and O in crystalline oxides and hydroxides, r²SCAN's median miss was 20%, which misses our bar of 15%, LAK's 20% and HSE06's 18%. r²SCAN's were 20 to 26% too small at three Ga, 43% at the one Zn, and up to 17% too large at three O. With semicore potentials, which we tried afterwards, its median miss was 18%. We found none at In or H, or in a film.", "series": "Quadrupole couplings: single H atoms in oxygen vacancies in amorphous Ga₂O₃", "cell": {"name": "cell 5, site 165", "atoms_with_no_defect": "Ga72 O108", "side_Å": 12.87, "film's_density_g/cm³": 5.26}, "charge": "+1", "hydrogen_is": "H on metal", "metals_about_the_vacant_site_in_the_perfect_film": "Ga3", "atoms_within_4_Å_of_the_defect_or_described_below,_by_their_numbers_in_this_cell,_xyz_in_Å": "the vacant site: -0.15 0.19 -0.12; H 179: 0.00 0.00 0.00; Ga 4: 0.43 -0.79 1.38; Ga 20: -2.21 0.28 -0.16; Ga 41: 0.77 -0.25 -1.94; O 106: -1.57 1.99 -0.29; O 80: -1.99 -1.37 0.55; O 119: 2.26 0.44 -1.10; O 108: -0.32 -1.77 -1.81; O 93: -0.69 0.60 2.46; O 168: 0.67 -2.54 0.50; O 143: 2.24 -0.36 1.49; O 126: -0.06 1.22 -2.76; Ga 27: -1.05 -2.84 -0.34; Ga 22: -0.70 2.71 -1.74; Ga 2: 2.91 1.19 0.56; O 130: -2.89 -0.08 -1.84; O 142: 0.15 -1.86 3.00; O 115: 2.03 2.65 1.35; O 75: -3.50 1.10 0.90; O 160: 0.67 3.61 -1.01; Ga 42: -0.23 2.35 2.90; O 97: 1.68 -1.21 -3.36", "nuclei": [{"nucleus": "²H of atom 179", "is": "an H on metal", "neighbours_(and_how_many_O_each_metal_has)": "Ga at 1.65 Å (4 O), Ga at 2.10 Å (4 O); nearest O at 2.48 and 2.55 Å", "C_Q_MHz": {"r²SCAN": 0.056, "LAK": 0.059, "HSE06": 0.058}, "η": {"r²SCAN": 0.34, "LAK": 0.34, "HSE06": 0.35}}, {"nucleus": "¹⁷O of atom 130", "is": "the most changed O within 4 Å", "neighbours_(and_how_many_O_each_metal_has)": "Ga at 1.86 Å (4 O), Ga at 1.88 Å (4 O), Ga at 1.91 Å (4 O)", "from_the_defect_Å": 3.26, "in_the_perfect_film": "Ga at 1.86 Å (4 O), Ga at 1.89 Å (5 O), Ga at 1.89 Å (5 O)", "moved_from_there_Å": 0.14, "in_the_perfect_film_in_r²SCAN": {"C_Q_MHz": 5.65, "η": 0.42}, "C_Q_MHz": {"r²SCAN": 6.19, "LAK": 5.77, "HSE06": 6.39}, "η": {"r²SCAN": 0.35, "LAK": 0.37, "HSE06": 0.33}}, {"nucleus": "⁷¹Ga of atom 4", "is": "the nearest metal to an H on metal", "neighbours": "O at 1.86, 1.95, 1.97 and 2.09 Å; H at 1.65 Å; nearest metal Ga at 2.95 Å", "from_the_defect_Å": 1.65, "in_the_perfect_film": "O at 1.86, 1.88, 1.97, 1.98 and 2.04 Å; nearest metal Ga at 2.95 Å", "moved_from_there_Å": 0.03, "in_the_perfect_film_in_r²SCAN": {"C_Q_MHz": -12.9, "η": 0.37}, "C_Q_MHz": {"r²SCAN": -15.4, "LAK": -15.7, "HSE06": -15.7}, "η": {"r²SCAN": 0.32, "LAK": 0.31, "HSE06": 0.31}}], "other_atoms_within_4_Å": {"columns": "the atom (and its neighbours), its distance from the defect in Å, C_Q in MHz in the perfect film in r²SCAN, the same here in r²SCAN, LAK and HSE06, and η here in r²SCAN", "rows": ["Ga 20 (4 O, was 5 O) 2.07 13.8 -23.9 -24.2 -24.9 0.87", "Ga 41 (4 O and 1 H, was 5 O) 2.08 9.9 -19.4 -19.6 -20.2 0.87", "O 106 (Ga3, was Ga4) 2.30 -2.58 4.41 4.10 4.60 0.10", "O 80 (Ga3) 2.48 4.52 4.45 4.22 4.61 0.59", "O 119 (Ga3) 2.55 4.61 5.16 4.74 5.39 0.90", "O 108 (Ga3) 2.55 4.19 4.65 4.37 4.81 0.87", "O 93 (Ga3) 2.62 5.64 5.38 5.12 5.52 0.32", "O 168 (Ga3) 2.67 5.20 5.36 5.07 5.49 0.80", "O 143 (Ga3) 2.71 6.17 6.36 5.95 6.55 0.31", "O 126 (Ga3) 2.84 5.11 5.55 5.24 5.73 0.24", "Ga 27 (6 O) 3.05 13.8 13.4 13.5 13.7 0.27", "Ga 22 (4 O) 3.05 -23.5 -22.1 -22.1 -23.0 0.73", "Ga 2 (5 O) 3.19 19.6 17.0 16.9 17.5 0.18", "O 142 (Ga4) 3.53 2.21 2.21 -2.13 2.32 0.99", "O 115 (Ga3) 3.60 4.67 4.49 4.25 4.66 0.54", "O 75 (Ga3) 3.62 5.30 5.09 4.64 5.32 0.21", "O 160 (Ga3) 3.63 5.27 5.18 4.83 5.38 0.77", "Ga 42 (4 O) 3.71 21.0 21.6 21.8 -22.4 0.99", "O 97 (Ga3) 3.95 5.24 4.47 4.26 4.59 0.59"]}, "run_times": ["r²SCAN ground state, with core levels and field gradients, in VASP, 2 runs (180 atoms): 619 to 764 s each on 16 vCPUs (AMD EPYC, Intel Xeon).", "LAK ground state, with core levels and field gradients, in VASP (180 atoms): 831 s on 16 vCPUs (AMD EPYC).", "HSE06 ground state, with core levels and field gradients, in VASP (180 atoms): 3,945 s on 16 vCPUs (AMD EPYC)."]}